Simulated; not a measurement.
{"formula": "KCa2PuO6", "space_group": "R3", "property": "orbital make-up of the electronic states", "method": {"name": "r²SCAN+U (U = 1 eV on Pu), with Löwdin's projections of the states", "program": "dft", "known_error": "We haven't tested it with a U on an f shell, and without a U another choice of orbitals often changes a share by 10 to 60% of itself, and typically moves a centre by 0.1 eV, or by 0.3 for an early metal's d and 0.7 for a metal's p."}, "notes": ["The DFT code projects the states on free atoms' orbitals, made orthogonal by Löwdin's method, and our own script averages over energy, so counts and shares are approximate.", "A shell's centre is the mean energy of the middle 80% of its filled states, over all its element's atoms, and its marks are the means around their 10% and 90% points. Its count includes its share of the bonds, so a formally empty shell has one too.", "What a shell has below the lowest energy that is counted, as in the 2s bands of N, O and F, is left out, so its count can be short.", "Energies are from the valence-band top, and states are counted down to −12 eV, or −17 for K 3p. A shell may have gaps between its marks, so its centre is a mean and needn't be a level. Weight in a distant band can pull a mark far out, and the centre too.", "The U lowers the filled states of the shell that it acts on and raises the empty ones, so these figures depend on its size.", "In reality the 5f states of Pu are much changed by spin–orbit coupling and by correlation, which are left out, so their figures are only a rough guide.", "The shares of the highest filled and the lowest empty state are means over any states that are degenerate with them. Those within 0.3 eV can differ, since a flatter band nearby can outweigh that state.", "The rest of the states lies in shells that aren't named, such as most elements' outer s, or in no orbital, as between the atoms. Most metals' empty p shells aren't projected on, so their neighbours' counts and shares take in part of that weight.", "The empty d shell of Ca is projected on for the shares, and not for the counts.", "The d shells of Ca and Pu are wide enough to take in part of the neighbours' states, so their weight in the filled states can be too high.", "The remaining notes are on the crystal's structure and ground state.", "With spin–orbit coupling a gap in r²SCAN+U is usually too narrow, so it needn't be nearer the real one than the gap without.", "r²SCAN+U can choose the wrong magnetic order, or give one to a crystal that really has none."], "caution": "The crystal's structure or ground state is in some doubt; see the notes after the results.", "structure": {"cell": {"a": 5.892, "c": 15.699}, "sites": [["K", "3a", 0, 0, 0], ["Ca", "3a", 0, 0, 0.211], ["Ca", "3a", 0, 0, 0.7309], ["Pu", "3a", 0, 0, 0.5261], ["O", "9b", 0.0406, 0.3674, 0.1268], ["O", "9b", 0.0899, 0.7015, 0.2725]], "relaxed_in": "r²SCAN+U (U = 1 eV on Pu)", "starting_structure": "a calculated one from the Alexandria database"}, "values": {"filled_shells": {"K 3p": {"electrons_per_atom": 6.0, "centre_eV": -11.26, "lower_mark_eV": -11.4, "upper_mark_eV": -11.2}, "Pu 6d": {"electrons_per_atom": 1.7, "centre_eV": -2.92, "lower_mark_eV": -3.3, "upper_mark_eV": -2.2}, "Pu 5f": {"electrons_per_atom": 4.7, "centre_eV": -1.62, "lower_mark_eV": -2.5, "upper_mark_eV": -0.5}, "O 2p": {"electrons_per_atom": 4.8, "centre_eV": -1.62, "lower_mark_eV": -3.0, "upper_mark_eV": -0.3}}, "shares_within_0.3_eV_of_the_valence_band_top_percent": {"O 2p": 84, "Pu 5f": 8, "Ca 3d": 2, "the rest": 6}, "shares_within_0.3_eV_of_the_conduction_band_bottom_percent": {"Pu 5f": 78, "O 2p": 18, "Ca 3d": 2, "the rest": 3}, "shares_of_the_highest_filled_state_percent": {"O 2p": 86, "Pu 5f": 6, "the rest": 8}, "shares_of_the_lowest_empty_state_percent": {"Pu 5f": 78, "O 2p": 16, "Ca 3d": 2, "the rest": 3}, "other_spins_edge_below_the_valence_band_top_eV": 0.04, "other_spins_edge_above_the_conduction_band_bottom_eV": 0.23, "top_and_bottom_have_opposite_spins": true}, "ground_state": {"method": "r²SCAN+U", "program": "dft", "energy_above_hull_meV_per_atom": 50, "magnetic_order": "ferromagnetic", "kind_of_order_is_decided_in_this_method": false}, "notes_on_the_results": {"notes": ["The highest energy at which K 3p holds most of the states is −11.15 eV, and the next band begins 7.80 eV above that.", "The remaining notes are on the crystal's structure and ground state.", "The ground state's moments on plutonium are the spins alone, without the orbital moments that spin–orbit coupling brings. The real moments on plutonium, and their order, may be quite different, or they may vanish.", "The magnetic order is undecided, since the lowest states are too close to rank with confidence.", "The electrons with a U may settle in several states, and this is the lowest that a search found in this cell."]}, "run_times": {"this_property": ["r²SCAN+U single point with density of states, 2 runs (10 atoms, 5×5×5 k-mesh, 12×12×12 k-mesh for the density of states, spin-polarised): 50 to 81 s each on 16 vCPUs (Intel Xeon).", "Of these, the runs added for the analysis of the shells (methods run: r²SCAN+U) used 13 vCPU-minutes.", "Of these, the runs added for the analysis of the band edges (methods run: r²SCAN+U) used 22 vCPU-minutes.", "A calculation may also rest on runs that weren't added for it."]}}